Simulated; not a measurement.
{"film": "amorphous Ga–Zn oxide (Ga:Zn = 1:5)", "defect": "two H in an oxygen vacancy", "method": "Plane-wave PAW DFT in VASP 6.6.1, with the potentials In_d, Ga_d_GW, Zn, O and H, at 450 eV, in a periodic amorphous cell of about 72 metal atoms, made self-consistent at the one k-point (¼, ¼, ¼). Each run begins with a rough one in PBEsol, which in a charged cell gives a BRMIX warning, as it starts from neutral atoms. Every run is a single point at a structure that r²SCAN relaxed in our DFT code, in a cell that a learned potential had quenched. A defect's structure is a minimum from a search about one site. It needn't be the lowest there, nor its charge the stable one. The cell has one defect for about 100 O, and a uniform background cancels any charge. Its O are matched to the perfect film's by the least movement, which also names any vacant site, and a distance from the defect is from the nearest of that site and its H. r²SCAN and LAK are meta-GGAs, and HSE06 is a screened hybrid. A shift is a core electron's binding energy, as XPS sees it, less its element's mean in the perfect cell. An initial-state shift has no hole, and is that of the depth of r²SCAN's 1s level, for the metals too. A shift with the hole comes from the cost in total energy of taking an electron from one atom's O 1s, In 3d, Ga 2p or Zn 2p shell and out of the cell, while the valence electrons relax, without spin, and the atoms and the other core electrons are held. That cost less the 1s level's depth is set against its mean over eight O, or two atoms of that metal, drawn at random from the perfect cell, and the difference is added to the initial-state shift. A defect's cell is aligned with the perfect one on the levels of the half of the atoms that lie furthest from the defect. The atoms described are any hydroxyl's O, the nearest metal to any H on metal and, where electrons are trapped, the nearby metal or pair of metals whose spheres gain most s electrons in r²SCAN. Beside an H, those must also match the metals that hold the electrons in our DFT code. If that leaves no O or no metal, the most changed one is added, which is that within 4 Å whose 1s level the defect moves most, up or down. In, Ga and Zn count as bonded to O within 2.65, 2.35 and 2.5 Å, and to H within 2.45, 2.2 and 2.25, and H to O within 1.3.", "film's_making": "The film is modelled by 7 cubic, periodic and stoichiometric cells of 150 atoms, with no surface and no hydrogen of their own. A learned potential cooled each from a melt, at 30 K/ps from 1,900 to 700 K, at no pressure. Most compositions were cooled more slowly, but those like this one then tend to crystallise. 1 more of this film's cells was dropped for beginning to crystallise. r²SCAN relaxed the cells to zero pressure, though a cube keeps a shear stress of about 1 GPa, and aged them: it put a vacancy (neutral, and +2) or a proton at each O, or a hydride beside each metal atom, relaxed, undid that and relaxed again, and kept any form that was over 0.04 eV lower with no O–O or metal–metal bond. A wider search can still find lower ones. A sputtered or ALD film isn't made so, and its structure may differ.", "known_errors": "An initial-state shift can have the wrong sign beside a defect: in our first 450 or so defects, r²SCAN's hole added 0.4 to 1.0 eV at a hydroxyl, and took 0.3 to 1.0 eV from a metal with trapped electrons, 0.2 ± 0.1 from a hydride's metal and 0.1 ± 0.2 from an O beside a vacancy. Beside a charged defect that was alone, with no free carriers, the shifts would be roughly 0.2 eV higher for each positive charge and lower for each negative one, which can be 100% of them, and that isn't added. The few drawn atoms leave the zero of the shifts with a hole unsure by about 0.04 eV, or 8% of a shift of 0.5 eV. In five defects' cells, a cutoff of 600 eV or four k-points moved r²SCAN's shifts by at most 0.01 eV, or 2% of their mean size. Between gases, such shifts were within about 5% of those of PySCF with all electrons, though each metal had only two or three gases. No larger cell was tried, and no second code has repeated a film.", "lab_check": "Against hydroxyls' measured O 1s shifts in eight crystalline hydroxides and oxyhydroxides, r²SCAN's were 14% (0.16 eV) off on average, mostly too small, which passes our bar of 25%. LAK's and HSE06's were 12% off. In amorphous InGaZnO₄, ZnGa₂O₄ and ZnAl₂O₄, seven separations of O 1s from a metal's line, less the same in that metal's own oxide, were 92% (0.23 eV) off in r²SCAN, which misses that bar, though the sources themselves scatter by 0.1 to 0.3 eV. The shifts of metal–metal bonds in GaSe and InSe had the right sign and were 33% too small, but are too few for a test. No shift at a vacancy or a hydride was checked.", "series": "XPS shifts: pairs of H in oxygen vacancies in amorphous Ga–Zn oxide (Ga:Zn = 1:5)", "cell": {"name": "cell 5, site 117", "atoms_with_no_defect": "Ga12 Zn60 O78", "side_Å": 12.34, "film's_density_g/cm³": 5.27}, "charge": "+2", "hydrogen_is": "one H on metal and a hydroxyl", "metals_about_the_vacant_site_in_the_perfect_film": "Zn4", "atoms_within_4_Å_of_the_defect_or_described_below,_by_their_numbers_in_this_cell,_xyz_in_Å": "the vacant site: 0.04 0.09 -0.22; H 149: 0.00 0.00 0.00; H 150: -0.39 2.86 -0.61; O 140: -0.96 3.00 -1.38; Zn 19: -0.25 0.57 1.55; Zn 52: -0.09 -1.76 -0.14; O 107: 1.38 4.20 -0.41; Zn 44: 2.03 0.29 -1.26; Zn 30: -2.45 3.95 -0.46; Zn 67: 1.01 3.84 -2.23; Zn 56: -0.71 1.43 -2.64; Zn 60: 1.78 2.72 0.74; O 104: -1.33 4.62 1.00; O 72: 1.27 1.58 -2.45; O 137: 2.68 1.04 0.36; O 94: -2.27 0.50 -1.96; O 122: 0.46 2.34 2.14; Zn 66: 0.14 5.64 0.23; Zn 58: -2.95 0.75 0.04; O 82: -1.19 -2.29 -1.66; Zn 23: -1.39 3.15 2.26; O 117: -0.06 -0.69 2.98; O 95: -1.68 -2.33 1.16; O 109: -2.16 1.36 1.83; O 79: 2.57 -1.48 -1.33; O 134: 0.96 -2.87 1.05; O 148: -3.76 2.46 -0.46; O 91: 0.09 4.25 -3.81; Zn 53: 1.42 -1.86 2.63; Zn 39: -2.83 -2.24 -0.38; Zn 47: -2.14 -1.22 -3.00; Zn 45: -3.65 1.88 -2.44; Zn 31: -2.12 -1.65 2.82; Zn 35: -1.67 3.75 -4.20", "atoms": [{"line": "O 1s of atom 140", "is": "a hydroxyl's O", "neighbours_(and_how_many_O_each_metal_has)": "Zn at 1.99 Å (4 O), Zn at 2.03 Å (4 O), Zn at 2.31 Å (5 O); H at 0.966 Å", "from_the_defect_Å": 0.97, "in_the_perfect_film": "Zn at 1.91 Å (4 O), Zn at 1.92 Å (4 O), Zn at 2.06 Å (4 O), Zn at 2.08 Å (5 O)", "moved_from_there_Å": 0.37, "initial-state_shift_in_r²SCAN_eV": 0.68, "of_which_the_change_from_the_perfect_film_eV": 1.25, "shift_with_the_hole_eV": {"r²SCAN": 1.36, "LAK": 1.53, "HSE06": 1.4}}, {"line": "Zn 2p of atom 19", "is": "the nearest metal to an H on metal", "neighbours": "O at 1.92, 2.00 and 2.09 Å; H at 1.67 Å; nearest metal Zn at 2.87 Å", "from_the_defect_Å": 1.67, "in_the_perfect_film": "O at 1.90, 1.93, 1.99 and 2.12 Å; nearest metal Zn at 2.87 Å", "moved_from_there_Å": 0.1, "initial-state_shift_in_r²SCAN_eV": 1.28, "of_which_the_change_from_the_perfect_film_eV": 0.86, "shift_with_the_hole_eV": {"r²SCAN": 0.97, "LAK": 0.98, "HSE06": 1.02}}], "other_atoms_within_4_Å": {"columns": "the atom (and its neighbours), its distance from the defect in Å, its initial-state shift in r²SCAN, and the change in that from the perfect film, in eV", "rows": ["Zn 52 (3 O and 1 H, was 4 O) 1.76 0.91 0.77", "O 107 (Zn4) 2.23 0.28 0.21", "Zn 44 (3 O, was 4 O) 2.25 0.67 0.95", "Zn 30 (4 O) 2.33 -0.08 0.24", "Zn 67 (5 O) 2.36 0.17 0.56", "Zn 56 (4 O) 2.50 0.71 0.67", "Zn 60 (4 O) 2.56 0.37 0.09", "O 104 (Zn4) 2.57 -0.04 0.07", "O 72 (GaZn3) 2.79 0.67 0.65", "O 137 (GaZn2) 2.86 -0.04 0.21", "O 94 (Zn4) 2.92 0.18 0.15", "O 122 (GaZn3) 2.93 0.79 0.15", "Zn 66 (4 O) 2.96 0.19 0.04", "Zn 58 (4 O) 3.04 0.52 -0.04", "O 82 (Zn4) 3.05 0.14 0.11", "Zn 23 (4 O) 3.06 0.36 0.06", "O 117 (Zn4) 3.06 0.53 -0.01", "O 95 (Zn4) 3.10 -0.06 0.04", "O 109 (GaZn3) 3.14 0.93 0.11", "O 79 (GaZn2) 3.18 0.03 0.23", "O 134 (Zn4) 3.20 0.01 0.00", "O 148 (GaZn3) 3.39 0.41 0.08", "O 91 (Zn3) 3.52 -0.12 0.36", "Zn 53 (3 O) 3.52 0.75 -0.05", "Zn 39 (4 O) 3.62 -0.02 -0.05", "Zn 47 (4 O) 3.77 0.18 0.01", "Zn 45 (4 O) 3.86 0.01 0.11", "Zn 31 (4 O) 3.90 0.39 0.02", "Zn 35 (4 O) 3.91 0.17 0.50"]}, "initial-state_shifts_in_r²SCAN_of_the_cell's_76_O_other_than_a_hydroxyl's": {"mean_change_from_the_perfect_film_of_the_14_within_4_Å_eV": 0.17, "greatest_eV": {"here": 0.93, "at_the_same_sites_in_the_perfect_film": 0.86}, "number_over_+0.8_eV": {"here": 2, "at_the_same_sites_in_the_perfect_film": 2}}, "rough_addition_to_the_shifts_beside_the_defect_if_it_were_alone,_with_no_background_or_free_carriers,_as_a_point_charge_in_the_film's_calculated_static_permittivity_eV": 0.49, "mean_seconds_for_one_hole_on_16_vCPUs,_with_the_last_two_starting_from_r²SCAN's_orbitals": {"the start in PBEsol": 202, "r²SCAN": 241, "LAK": 255, "HSE06": 2265}, "run_times": ["r²SCAN ground state, with core levels and field gradients, in VASP, 2 runs (150 to 151 atoms): 395 to 601 s each on 16 vCPUs (AMD EPYC).", "single points with a core hole in r²SCAN, then LAK, then HSE06, in VASP, 2 runs (151 atoms): 2,026 to 3,904 s each on 16 vCPUs (AMD EPYC).", "LAK ground state, with core levels and field gradients, in VASP (151 atoms): 494 s on 16 vCPUs (AMD EPYC).", "HSE06 ground state, with core levels and field gradients, in VASP (151 atoms): 2,459 s on 16 vCPUs (AMD EPYC)."]}